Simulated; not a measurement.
{"formula": "CaY2Si3O10", "space_group": "P-1", "property": "band gap under pressure", "method": {"name": "r²SCAN, from cells of slightly less and more volume with the shape and atoms relaxed, at 0 K", "program": "dft", "known_error": "In our tests of r²SCAN on nine mostly stiff crystals without moments, the gap's dE/d ln V was on average 1.0 eV from the measured one and its dE/dP 7 meV per GPa, though a soft crystal's error per GPa can be many times that."}, "notes": ["The remaining notes are on the crystal's structure and ground state.", "The gap in r²SCAN is typically 20 to 30% too narrow, by our tests."], "values": {"gap_slope_with_pressure_meV_per_GPa": 31.4, "gap_slope_with_log_volume_eV": -2.89, "least_direct_gap_slope_with_log_volume_eV": -2.77, "hydrostatic_bulk_modulus_GPa": 91.9}, "structure": {"cell": {"a": 6.67, "b": 6.817, "c": 9.191, "alpha": 72.89, "beta": 85.99, "gamma": 87.61}, "sites": [["Ca", "2i", 0.1071, 0.4271, 0.3136], ["Y", "2i", 0.3378, 0.2427, 0.6841], ["Y", "2i", 0.3631, 0.7501, 0.9926], ["Si", "2i", 0.169, 0.2322, 0.043], ["Si", "2i", 0.1669, 0.8659, 0.3337], ["Si", "2i", 0.3772, 0.7542, 0.6284], ["O", "2i", 0.0243, 0.2796, 0.6063], ["O", "2i", 0.0332, 0.706, 0.0435], ["O", "2i", 0.1061, 0.093, 0.2222], ["O", "2i", 0.2453, 0.5535, 0.7108], ["O", "2i", 0.2612, 0.9024, 0.4814], ["O", "2i", 0.3165, 0.4028, 0.0713], ["O", "2i", 0.3236, 0.108, 0.9539], ["O", "2i", 0.3307, 0.7457, 0.2485], ["O", "2i", 0.3873, 0.897, 0.7411], ["O", "2i", 0.4091, 0.3172, 0.4361]], "relaxed_in": "r²SCAN", "starting_structure": "a guess, made by putting other elements into another crystal's structure, and relaxing or resizing it with learned potentials"}, "ground_state": {"method": "r²SCAN", "program": "dft", "energy_above_hull_meV_per_atom": 2, "band_gap_eV": 5.75, "magnetic_order": "none"}, "notes_on_the_results": {"notes": ["With 2% less and more volume (steps of 0.02 in ln V), and the shape and atoms relaxed, the pressure changes by +1.83 and −1.85 GPa, which is a bulk modulus of 91.9 GPa. Each 1% of volume changes a by 0.30%, b by 0.39% and c by 0.32%, and the angles too.", "The r²SCAN gap changes by +54 meV when squeezed and by −62 meV when stretched, so dE/d ln V is −2.89 eV and dE/dP is 31.4 meV per GPa.", "The least direct gap changes by +52 meV when squeezed and by −59 meV when stretched, so its dE/d ln V is −2.77 eV and its dE/dP is 30.1 meV per GPa."]}, "run_times": {"this_property": ["r²SCAN relaxation in a fixed cell, 11 runs (32 atoms, 120 k-points): from 37 s (3 steps) to 72 s (6 steps) on 16 vCPUs, summing to 10 min.", "r²SCAN single point with band energies, 3 runs (32 atoms): from 18 s (24 k-points, bands at 77 k-points) to 22 s (32 k-points, bands at 77 k-points) on 16 vCPUs (AMD EPYC), summing to 59 s.", "Together these used 3.0 vCPU-hours."]}}